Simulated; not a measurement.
{"formula": "Co2Ni3Rh", "space_group": "C2/m", "property": "magnetocrystalline anisotropy and orbital moments", "method": {"name": "r²SCAN with spin–orbit coupling, in the projected form, by second variation, summed by tetrahedra, without the spins' canting", "program": "dft", "known_error": "On 20 ferromagnetic metals in our tests, given their measured structures and orders, it had the measured easy direction for 16 and the anisotropy constant within a factor of two for 10, but another order can reverse its sign. r²SCAN has no unique form for spins that can tilt. On 60 random magnets with small cells, in the DFT code but with smearing, older PAW data and coarser k-meshes, the spin–orbit part in its multicollinear form, which we trust less, differed from the projected form's by a median of 21%, and had the other sign for 6."}, "notes": ["The anisotropy field is 2K/M, the magnetic hardness is √(K/μ₀M²), and the bound on the energy product is for a coercivity as large as that field.", "The anisotropy is for 0 K, and includes the dipolar energy. We haven't tested the orbital moments against measurements.", "An element's sites are numbered as they come in the structure.", "The remaining notes are on the crystal's structure and ground state.", "r²SCAN puts the magnetic metals Cr, Fe and Co too low in energy beside many of their compounds, so one that has been made can seem unstable, most of all where that element is among its competing phases.", "r²SCAN can give a metal moments that are too large, or that the real one lacks, and can choose the wrong order."], "caution": "The crystal's structure or ground state is in some doubt; see the notes after the results.", "values": {"anisotropy_constant_MJ_per_m3": 0.59, "anisotropy_energy_meV_per_magnetic_atom": 0.05, "easy_axis": "[−0.63 0 1]", "hard_axis": "b", "direction_is_clear_of_the_k_point_error": true, "anisotropy_field_T": 1.2, "magnetic_hardness_parameter": 0.7, "bound_on_the_energy_product_kJ_per_m3": 299, "spin_magnetisation_T": 1.23, "orbital_moments_μB": {"spins along [−0.63 0 1]": {"Co1": 0.088, "Co2": 0.085, "Ni1": 0.055, "Ni2": 0.053, "Ni3": 0.053, "Rh": 0.058}, "spins along [0.51 0 1]": {"Co1": 0.075, "Co2": 0.083, "Ni1": 0.054, "Ni2": 0.06, "Ni3": 0.051, "Rh": 0.057}}}, "structure": {"cell": {"a": 15.323, "b": 2.556, "c": 8.177, "beta": 122.35}, "sites": [["Co", "4i", 0.0618, 0, 0.1942], ["Co", "4i", 0.2726, 0, 0.6438], ["Ni", "4i", 0.0552, 0, 0.6754], ["Ni", "4i", 0.2805, 0, 0.1594], ["Ni", "4i", 0.3902, 0, 0.5158], ["Rh", "4i", 0.3909, 0, 0.0134]], "relaxed_in": "r²SCAN", "starting_structure": "a calculated one from the Alexandria database"}, "ground_state": {"method": "r²SCAN", "program": "dft", "energy_above_hull_meV_per_atom": 40, "magnetic_order": "ferromagnetic"}, "notes_on_the_results": {"notes": ["Spin–orbit coupling is added to the collinear state by second variation. In r²SCAN the spin moments within atomic spheres are Co1 2.07, Co2 2.05, Ni1 0.85, Ni2 0.88, Ni3 0.87, Rh 0.90 μB. The magnetic atoms are taken to be those of Co1, Co2, Ni1, Ni2 and Ni3.", "The easiest direction is [−0.63 0 1]. Spins along [0.51 0 1] cost 0.050 meV per magnetic atom more, and along b, the hardest, 0.115. The barrier between the first two is K = 0.59 MJ/m³, to within about 0.06 from the k-points and how they are summed.", "In meV per magnetic atom, the energy along [0.51 0 1] less that along [−0.63 0 1] is made of +0.049 from spin–orbit coupling in second variation with smearing, +0.006 from removing the smearing and −0.005 from the dipolar fields between the atoms (without a sample's shape). Half the change in each element's spin–orbit energy is Co +0.051, Ni −0.032, Rh +0.029. That splits what two elements cause together equally between them, and would add up to the first part if second order were exact.", "Orbital moments are means over a site's atoms, projected on orthogonalised (Löwdin) atomic orbitals, in second variation, and positive where parallel to the atom's spin.", "The dipolar part is summed over the spin density of the run without spin–orbit coupling. It leaves out each atom's field on itself, taking an atom to be all the points that lie nearest to it.", "In its projected form, r²SCAN sees the spin density only along the direction that is being tested, so a tilt of the spins away from that direction has no exchange field. Symmetry lets the spins cant when they lie along some of these directions. The projected form leaves out the energy of that canting, which can exceed the whole anisotropy, and reverse its sign.", "The finest k-mesh has 3,000 points. The directions' energies are summed on it by tetrahedra, which have no smearing but converge more slowly with the k-mesh. The density, the spin and orbital moments and the elements' shares have a Gaussian smearing of 0.1 eV. The PAW data and the cutoff, of 561 eV, are the defaults of the DFT code.", "The remaining notes are on the crystal's structure and ground state.", "The ground state leaves out spin–orbit coupling, which is strong on Rh, and can change or remove the moments, and with them the order and any gap."]}, "run_times": {"this_property": ["r²SCAN single point (12 atoms, 375 k-points, spin-polarised): 78 s on 8 vCPUs (Intel Xeon).", "NumPy and SciPy, dipolar sum over the spin density: 10 s on 8 vCPUs (Intel Xeon).", "r²SCAN single point with force-theorem magnetic anisotropy, continued from the converged state (12 atoms, 375 k-points, 3,000-point k-mesh for the non-self-consistent bands, spin-polarised): 14 min on 8 vCPUs (Intel Xeon).", "Together these used 2.1 vCPU-hours."]}}